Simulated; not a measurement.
{"step": "Al(CH3)* → Al* + CH3*", "face": "Mo(110)", "about": "Part of a network of reactions for the thermal atomic layer deposition of Mo on itself. The slab was cut from the crystal at rev-vdW-DF2's lattice (a = 3.149 Å), and is 6.7 Å thick, with its lowest 50% of atoms held. In rev-vdW-DF2's tests of this slab with Cl, CO and an adatom, a finer k-mesh than the energies' moved an energy of adsorption by up to 0.03 eV (1.5%), a wider cell (where the site was the same) by 0.02 eV (0.8%), and more held layers by 0.02 eV (0.9%), where the percentages are of those energies' mean size. ", "method": "Plane-wave PAW DFT in our DFT code. rev-vdW-DF2 made the structures and vibrations, from starts that learned potentials proposed, and r²SCAN+rVV10, optB88-vdW and RPBE are single points on those structures. optB88-vdW is close kin to rev-vdW-DF2, so their agreement shows little, and RPBE has no dispersion, so it binds large fragments too weakly. A star marks what is adsorbed. Each fragment is alone in its cell on a clean face, where a film that grows is crowded and rough. Energies are electronic, with no zero-point energy unless they say so. The slab is Mo64, with its lowest 32 atoms held, in a cell of 1.12 nm² by 22.5 Å, with a dipole correction. Its k-mesh is 2×2 shifted for structures and 3×3 for energies, which are extrapolated from a Gaussian smearing of 0.2 eV. Each energy had a search for lower electronic states. rev-vdW-DF2's also tested for a magnet, and the other methods have spin only where it found one. Wavenumbers are with the slab held still, so by the reduced mass the stretch of a bond to one of its atoms is too low, by up to about half where that atom is much the lighter. Reactants and products are each at their lowest found, and apart, from runs that aren't among those timed here. Atoms count as bonded within 1.22 times the sum of their covalent radii plus 0.1 Å, and hollows of different stacking aren't told apart.", "search": "The learned potential PET-MAD began 18 scans and 40 guesses with the bonds half made, and refined the lowest, which it also tried at 24 other places. Another learned potential climbed from 32 copies of the lowest tops. DFT tried 4 of the lowest paths, and a lower one may exist. Moves between sites and conformers are taken to be faster than the step. One calculator jumped between all these structures, which is the likely cause of any warning on its trajectory's energy.", "known_errors": ["Against 15 barriers of small molecules on Ru, Rh, Ir and NiAl, derived from measurements (three are those of functionals that match molecular beams, one of them RPBE), the mean absolute error was 0.41 eV (46% of the mean size) in rev-vdW-DF2, 0.50 (55%) in r²SCAN+rVV10, 0.35 (39%) in optB88-vdW and 0.16 (18%) in RPBE. On average rev-vdW-DF2 put the 7 from the gas 0.56 eV (77%) too low, the 5 splittings on the surface 0.29 eV (31%) too low and the 3 recombinations 0.28 eV (22%) too high. In rev-vdW-DF2, 29 differences between them of over 0.2 eV (0.87 on average) were 58% off, and 86% had the right sign. So rev-vdW-DF2 missed our pass mark (0.2 eV and 25%, with differences under 50% off and 85% right in sign). RPBE met it. Trends between faces are barely tested. No measured case had a halogen, a precursor or a large ligand, or was on Mo or a silicide.", "In all 26 whole reactions that were checked against tabulated enthalpies (of metal halides, carbonyls and RuO₄), all four methods put the way from the gaseous precursor to the film too far uphill, by a mean 1.6 to 1.9 eV a molecule (47% to 57% of the mean size). Their spread doesn't show this error, and how it's shared among the steps is unknown.", "A random 162 steps were searched again on PET-MAD alone, about three times as hard and from another seed. In rev-vdW-DF2 its top was over 0.1 eV lower (about 14% of a typical barrier) in 24, and that much higher in 11. Only 10 of the lower ones were converged saddles that lead to the products, and those were at most 0.5 eV lower.", "As a test of the program alone, VASP made r²SCAN+rVV10 single points on the same structures for 1099 steps of smaller fragments without spin. Its barriers differed from our DFT code's by a mean 0.004 eV (0.6% of their mean size), and by at most 0.03."], "outcome": "The top is a saddle that was converged on DFT's forces, with a negative curvature along its mode. DFT relaxations from its two sides gave the structures before and after it. Those could stop at 0.05 eV/Å, so either may be a shelf and no true minimum. The saddle's mode hardly changes the reacting Al–C distance, so it's mainly another motion, such as a turn, a slide or an approach to the slab.", "top_above_the_reactants_eV": {"rev-vdW-DF2": 0.66, "r²SCAN+rVV10": 0.69, "optB88-vdW": 0.72, "RPBE": 1.0, "range": "0.34 eV, 44% of their mean size (0.06 eV without RPBE)"}, "reaction_energy_eV": {"rev-vdW-DF2": -0.12, "r²SCAN+rVV10": -0.14, "optB88-vdW": -0.03, "RPBE": 0.33, "range": "0.47 eV, 303% of their mean size (0.11 eV without RPBE)", "signs": "differ, but only by RPBE's"}, "rates": {"about": "By transition-state theory, at kT/h over the highest in free energy of the top and the two sides, with no tunnelling, diffusion or count of equivalent paths. Where two fragments meet, a constant is per site, and is to be multiplied by both coverages. The adsorbate's atoms vibrate harmonically on a rigid slab, with imaginary modes and those under 50 cm⁻¹ raised to that, which understates the entropy of what is loosely bound.", "°C": [200, 300, 400], "forward": {"rev-vdW-DF2_zero_point_change_to_the_top_eV": -0.04, "rev-vdW-DF2_prefactor_over_the_top_at_300_°C_per_s": "1.6e+11", "log10_rate_constant_per_s": {"rev-vdW-DF2": [4.5, 5.7, 6.5], "r²SCAN+rVV10": [4.3, 5.5, 6.3], "optB88-vdW": [3.9, 5.2, 6.1], "RPBE": [0.9, 2.7, 4.0], "range": [3.6, 3.0, 2.5], "range_without_RPBE": [0.6, 0.5, 0.4]}}, "backward": {"rev-vdW-DF2_zero_point_change_to_the_top_eV": 0.0, "rev-vdW-DF2_prefactor_over_the_top_at_300_°C_per_s": "9.3e+12", "log10_rate_constant_per_s": {"rev-vdW-DF2": [4.6, 6.1, 7.1], "r²SCAN+rVV10": [4.2, 5.8, 6.9], "optB88-vdW": [5.0, 6.4, 7.4], "RPBE": [5.8, 7.0, 7.9], "range": [1.6, 1.2, 1.0], "range_without_RPBE": [0.8, 0.6, 0.5]}}}, "in_rev-vdW-DF2": {"apart": {"Al(CH3)*": "Al to 4 Mo", "Al*": "Al to 4 Mo", "CH3*": "C to 3 Mo"}, "along_the_path": {"before": {"eV_against_the_top_on_the_structures_mesh": -0.67, "parting_Al1–C2_Å": 1.96, "bonded": "Al to 4 Mo"}, "top": {"eV_against_the_top_on_the_structures_mesh": 0.0, "parting_Al1–C2_Å": 2.18, "bonded": "Al to 4 Mo; C to 1 Mo"}, "after": {"eV_against_the_top_on_the_structures_mesh": -0.14, "parting_Al1–C2_Å": 3.1, "bonded": "Al to 4 Mo; C to 2 Mo; H to 1 Mo"}}, "at_the_top": {"bonds_to_the_slab_Å": {"Al1–Mo(s)": [2.54, 2.54, 2.9, 3.02], "C2–Mo(s)": [2.41]}, "own_bonds_Å": {"Al1–C2": 2.18, "C2–H3": 1.1, "C2–H4": 1.13, "C2–H5": 1.12}, "bader_charge_e": 0.1, "bader_charges_e": {"Al1": 0.76, "C2": -0.63, "H3": 0.03, "H4": -0.05, "H5": -0.02}, "work_function_eV": {"clean": 4.84, "with_it": 4.4}, "d_band_centre_of_the_bonded_atoms_when_clean_eV": -0.21, "largest_move_of_a_slab_atom_Å": 0.09, "wavenumbers_cm-1": "51i 102 146 224 271 285 408 550 588 1216 1336 1344 2640 2720 2993", "structure_Å": "Al1 0.00 0.00 1.97; C2 -1.73 -1.28 2.33; H3 -1.60 -2.31 2.68; H4 -1.51 -0.65 3.24; H5 -2.83 -1.06 2.25; Mo(s) -0.98 -1.34 0.04; Mo(s) -1.84 1.35 0.00; Mo(s) 1.78 -1.28 0.06; Mo(s) 0.89 1.35 0.01"}}, "run_times": ["a search for a fragment's poses with the learned potential PET-MAD (69 atoms): 103 s on 16 vCPUs (AMD EPYC).", "a search for a step's saddles with the learned potential PET-MAD (69 atoms): 540 s on 16 vCPUs (AMD EPYC).", "rev-vdW-DF2 search for a saddle and its ends in our DFT code, with the learned potential PET-MAD choosing the steps, 2 runs (69 atoms): 361 to 962 s each on 16 vCPUs (AMD EPYC).", "rev-vdW-DF2 relaxation of a slab in our DFT code (64 atoms): 29 s on 16 vCPUs (AMD EPYC).", "rev-vdW-DF2 single point on a slab in our DFT code, with a search for lower electronic states, 3 runs (64 to 69 atoms): 19 to 313 s each on 16 vCPUs (AMD EPYC, Intel Xeon).", "r²SCAN+rVV10 single point on a slab in our DFT code, with a search for lower electronic states, 2 runs (64 to 69 atoms): 123 to 166 s each on 16 vCPUs (AMD EPYC).", "optB88-vdW single point on a slab in our DFT code, with a search for lower electronic states, 2 runs (64 to 69 atoms): 37 to 52 s each on 16 vCPUs (AMD EPYC).", "RPBE single point on a slab in our DFT code, with a search for lower electronic states, 2 runs (64 to 69 atoms): 32 to 58 s each on 16 vCPUs (AMD EPYC, Intel Xeon).", "searches for saddles and their ends with a learned potential, and not DFT (69 atoms): 6 s on one shared H100.", "rev-vdW-DF2 force constants of an adsorbate by finite differences in our DFT code (69 atoms): 631 s on 16 vCPUs (Intel Xeon)."]}